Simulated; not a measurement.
{"formula": "Rb2KHg2Cl7", "space_group": "I4/mmm", "property": "effective masses", "method": {"name": "r²SCAN+rVV10 without spin–orbit coupling or phonons, as the bare bands' conductivity masses, averaged over each edge's carriers at 300 K", "program": "The DFT code and BoltzTraP2 26.3.1", "known_error": "In our tests against HSE06 with spin–orbit coupling, r²SCAN's mean masses were 8% off for the electrons of 12 semiconductors and 13% off for the holes of nine, which were mostly too light."}, "notes": ["A carrier's mass is the harmonic mean over directions.", "The distance to the next band is the least at one k-point, among the states within 0.1 eV of the edge.", "Spin–orbit coupling on its heavy atoms can change the masses markedly.", "Values are capped at 50 mₑ. A heavier mass is only rough, and the interpolation's noise can make it far too light.", "Coordinates of k are in the reciprocal axes of the conventional cell."], "caution": "The crystal's structure or ground state is in some doubt; see the notes after the results.", "structure": {"cell": {"a": 5.263, "c": 26.087}, "sites": [["Rb", "4e", 0, 0, 0.1766], ["K", "2a", 0, 0, 0], ["Hg", "4e", 0, 0, 0.3984], ["Cl", "2b", 0, 0, 0.5], ["Cl", "4e", 0, 0, 0.3], ["Cl", "8g", 0, 0.5, 0.0931]], "relaxed_in": "r²SCAN+rVV10", "starting_structure": "a calculated one from the Alexandria database"}, "values": {"electron_mass_mₑ": 0.44, "electron_masses_by_direction_mₑ": {"in the ab plane": 0.32, "along c": 1.6}, "electron_density_of_states_mass_mₑ": 0.5, "effective_density_of_conduction_states_at_300_K_per_cm3": 8.9e+18, "conduction_bottom_at": "Γ", "distance_to_the_next_conduction_band_eV": 1.54, "hole_mass_mₑ": 1.2, "hole_masses_by_direction_mₑ": {"in the ab plane": 0.77, "along c": "over 50"}, "hole_density_of_states_mass_mₑ": 5.6, "effective_density_of_valence_states_at_300_K_per_cm3": 3.3e+20, "valence_top_at": "zone-boundary point k = (0.5, 0.5, 0)", "distance_to_the_next_valence_band_eV": 0.0}, "ground_state": {"method": "r²SCAN+rVV10", "program": "dft", "energy_above_hull_meV_per_atom": 47, "magnetic_order": "none"}, "notes_on_the_results": {"notes": ["Holes, whose edge lies at the zone-boundary point k = (0.5, 0.5, 0): 0.77 mₑ in the ab plane and 110 along c, with a harmonic mean of 1.15. Their density-of-states mass, with all bands and valleys, is 5.61 mₑ. At the edge's own wavevector, the next band lies 0.01 eV lower. Among the states within 0.1 eV of the edge, that vertical distance falls to zero.", "The remaining notes are on the crystal's structure and ground state.", "At its size, the gap in r²SCAN+rVV10 is typically 20 to 40% too narrow, by our tests, and can be under half the real one."]}, "run_times": {"this_property": ["r²SCAN+rVV10 single point with band energies, 2 runs (12 atoms, 72 k-points): 16 s (bands at 1 k-point) and 35 s (bands at 22 k-points) on 4 vCPUs (Intel Xeon).", "r²SCAN+rVV10 single point with band energies, 5 runs (12 atoms, 72 k-points): from 7 s (bands at 246 k-points) to 26 s (bands at 320 k-points) on 16 vCPUs, summing to 91 s.", "BoltzTraP2, band interpolation and Boltzmann transport (12 atoms, 4 bands, 609 irreducible k-points): 7 s on 4 vCPUs (AMD EPYC).", "Together these used 28 vCPU-minutes."]}}